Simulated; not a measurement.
{"formula": "HfRu2Zn", "space_group": "P4/mmm", "property": "optical response and colour of a metal", "method": {"name": "r²SCAN", "program": "dft", "known_error": "In our tests on 21 metals, its reflectance near 633 nm missed the measured one by 4 percentage points in the median, but by 19 to 28 in copper, TiN and AuAl₂, and in an earlier test by 38 in VN."}, "notes": ["The spectrum is that of independent particles, without local fields or spin–orbit coupling. The free electrons' damping isn't calculated, but taken as 0.1 eV. The transitions between bands are smeared by 0.1 eV, and their lifetimes, which would smooth peaks and dips, are left out.", "A reflectance is a flat surface's at normal incidence, and the colour is that of its mirror reflection in daylight. They and ε are means over polarisations. The film is free-standing and has that mean ε, and the sunlight is AM1.5G. The sphere is far smaller than the wavelength, and a value for a range is a mean over photon energy. The dip is the lowest clear local minimum from 390 to 750 nm, and its place is only rough.", "The lowest plasmon is taken as the first energy at which ε₁ rises through zero with an ε₂ under 2, or under 5 if that zero is sharp. The strongest peak of energy loss can lie far higher. Over 8 eV ε₁ often grazes zero, so the plasmon can be many eV wide, and another zero could have counted. Its energy hasn't been tested against measurement."], "values": {"unscreened_plasma_energy_of_free_electrons_eV": 5.68, "least_unscreened_plasma_energy_over_polarisations_eV": 5.36, "polarisation_of_plasmon_and_onset": "along c", "lowest_plasmon_eV": 13.38, "interband_onset_eV": null, "reflectance_percent": {"450 nm": 48, "550 nm": 43, "633 nm": 45, "650 nm": 46}, "permittivity_at_633_nm": {"ε1": 6.2, "ε2": 12}, "dip_in_reflectance": {"wavelength_nm": 560, "reflectance_percent": 43}, "interband_ε2": {"0.5 eV": 65, "0.75 eV": 32, "1 eV": 13, "1.25 eV": 10, "1.5 eV": 12, "2 eV": 12, "3 eV": 18, "5 eV": 11}, "colour_CIELAB": {"L*": 72, "a*": 2, "b*": -5, "C*": 5}, "sunlight_absorbed_by_an_opaque_piece_percent": 43, "daylight_through_a_10_nm_film_percent": 29, "width_of_hyperbolic_range_eV": 0.0, "absorption_of_a_small_sphere_in_water_um2_per_um3": {"400 to 700 nm": 12, "700 to 1350 nm": 7.8}, "mean_interband_ε2_from_800_to_2500_nm": 22}, "structure": {"cell": {"a": 3.188, "c": 5.953}, "sites": [["Hf", "1a", 0, 0, 0], ["Ru", "2h", 0.5, 0.5, 0.2675], ["Zn", "1b", 0, 0, 0.5]], "relaxed_in": "r²SCAN", "starting_structure": "a calculated one from the Alexandria database"}, "ground_state": {"method": "r²SCAN", "program": "dft", "energy_above_hull_meV_per_atom": 88, "magnetic_order": "none"}, "notes_on_the_results": {"notes": ["The free electrons' plasma energy is 5.68 eV (5.4 across c and 6.3 along c). The plasmon is given for light polarised along c, where the crystal conducts best. That polarisation's ε₁ first rises through zero at 2.13 eV, but with an ε₂ of 8.2 that is too damped to count as a plasmon. The lowest zero that is sharp, or has little loss, is the plasmon at 13.38 eV.", "Up to 8 eV, the mean ε₂ of the transitions between bands has a local peak of 18 at 2.8 eV. For light polarised along c, the ε₂ of the transitions between bands is already over 1 at 0.3 eV, the lowest energy that is looked at, so no onset is given. A clear window, in which it stays under 1 just above the plasmon, is looked for only where the plasmon lies under 5 eV.", "At 633 nm, by axis, ε is 11 + 13i across c and −3.8 + 9.3i along c. Depending on the polarisation, it reflects 42% across c and 52% along c, a contrast of 10 points.", "Between 0.5 and 5 eV, a small sphere of it in water absorbs with its most prominent peak at 2.05 eV, where its cross-section for each volume is 13 μm² per μm³ and ε is −1.7 + 8.6i for the polarisation that absorbs most. By 5 eV that cross-section has risen further, to 48. The sphere's plasmon needs ε₁ near −3.5 and a small ε₂.", "From 1.39 eV to 2.12 eV, ε₁ is negative for one polarisation and positive for another, and that is the widest of several such stretches. But to count as hyperbolic it has to be larger in size than ε₂ in both, and no such range is 0.05 eV wide. Within that stretch it comes nearest at 1.78 eV, where ε is 7.8 + 12i across c and −7.7 + 12i along c."]}, "run_times": {"this_property": ["r²SCAN single point with independent-particle optics (4 atoms, 968 k-points, 484-point k-mesh for the optics, 71 bands, k·p interpolation between the k-points): 45 s on 4 vCPUs (AMD EPYC)."]}}